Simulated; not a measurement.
{"formula": "CaSb6S8I4", "space_group": "P-1", "property": "relaxed structure and formation energy", "method": {"name": "r²SCAN+rVV10", "program": "our DFT code", "known_error": "On layered crystals in our tests, it missed measured formation enthalpies by 0.08 eV per atom and volumes by 1.9% on average. Its competing phases and elements may have used any of our builds. Put on one zero, their energies agreed within 0.13 meV per atom in nine of ten, but about one magnetic run in fifty ended in another state."}, "notes": ["A learned potential took the relaxation's first steps, and DFT finished it. No distortion of lower symmetry was looked for, except any that an order of spins or orbitals brings, so the crystal may be unstable against one.", "The values with spin–orbit coupling rest on a further run, with no atom moved. All the others leave it out. In our tests on six compounds, our DFT code and VASP differed by 0.01 eV per atom on average in the coupling's effect on the formation energy.", "The hull is built from a list of measured and predicted phases of these elements, in the same method. Most of those were relaxed by a learned potential and then loosely by DFT, which in a few left the potential's cell as it was.", "A label such as Sb1 counts that element's sites, in the structure's order.", "Our list of phases has no other structure of this formula, so none was compared.", "The gap in r²SCAN+rVV10 is typically 20 to 30% too narrow, by our tests.", "With spin–orbit coupling a gap in r²SCAN+rVV10 is usually too narrow, so it needn't be nearer the real one than the gap without."], "values": {"formation_energy_eV_per_atom": -0.585, "energy_above_hull_meV_per_atom": 0, "cohesive_energy_eV_per_atom": 3.19, "band_gap_eV": 1.78, "gap_is_direct": false, "least_direct_gap_eV": 1.87, "density_g_per_cm3": 4.55, "volume_Å3_per_atom": 29.51, "magnetic_order": "none", "formation_energy_with_spin_orbit_eV_per_atom": -0.574, "band_gap_with_spin_orbit_eV": 1.66, "least_direct_gap_with_spin_orbit_eV": 1.74, "dimensions_of_bonding": 2, "is_polar": false, "nearest_neighbours_Å": {"Sb–S": 2.46, "Ca–S": 2.83, "Sb–I": 3.0}, "neighbours": {"Ca": "6 S (2 at 2.83 and 4 at 2.84 Å) [CaS₆ octahedron, angles 79 to 101°]", "Sb1": "3 S (1 at 2.46, 1 at 2.56 and 1 at 2.58 Å) and 2 I at 3.35 and 3.40 Å [1 more I at 3.83 Å]", "Sb2": "4 S (3 at 2.50 to 2.64 and 1 at 3.20 Å), 2 I at 3.15 and 3.63 Å and 3 Sb (1 at 3.61, 1 at 3.64 and 1 at 3.67 Å) [1 more S at 3.77 Å]", "Sb3": "4 S (3 at 2.49 to 2.75 and 1 at 3.13 Å) and 1 I at 3.00 Å", "S1 and S2": "3 Sb (2 at 2.49 to 2.58 and 1 at 3.13 to 3.20 Å) and 1 Ca at 2.84 Å", "S3": "3 Sb (1 at 2.46, 1 at 2.64 and 1 at 2.75 Å)", "S4": "2 Sb at 2.53 Å (92° apart) and 1 Ca at 2.83 Å", "I1": "3 Sb (1 at 3.15, 1 at 3.35 and 1 at 3.63 Å)", "I2": "2 Sb at 3.00 and 3.40 Å (88° apart)"}, "shortest_distances_of_other_pairs_Å": {"Ca–Sb": 3.91}, "lowest_mixture_of_other_formulas": [{"formula": "SbSI", "space_group": "Pnma", "share_of_atoms": 0.632, "formation_energy_eV_per_atom": -0.379, "structure_is_from": "the Materials Project"}, {"formula": "Sb2S3", "space_group": "Pnma", "share_of_atoms": 0.263, "formation_energy_eV_per_atom": -0.319, "structure_is_from": "the Materials Project"}, {"formula": "CaS", "space_group": "Fm-3m", "share_of_atoms": 0.105, "formation_energy_eV_per_atom": -2.485, "structure_is_from": "the Materials Project"}], "energy_above_that_mixture_meV_per_atom": 0}, "structure": {"cell": {"a": 7.278, "b": 8.988, "c": 9.076, "alpha": 91.64, "beta": 107.99, "gamma": 95.82}, "sites": [["Ca", "1a", 0, 0, 0], ["Sb", "2i", 0.2152, 0.2979, 0.7734], ["Sb", "2i", 0.2446, 0.9303, 0.437], ["Sb", "2i", 0.2512, 0.6419, 0.1488], ["S", "2i", 0.0847, 0.3164, 0.0067], ["S", "2i", 0.0894, 0.0185, 0.7173], ["S", "2i", 0.103, 0.6448, 0.3937], ["S", "2i", 0.3555, 0.9205, 0.1988], ["I", "2i", 0.3406, 0.2813, 0.448], ["I", "2i", 0.3518, 0.6716, 0.8531]], "relaxed_in": "r²SCAN+rVV10", "before_relaxation": {"source": "a guess, made by putting other elements into another crystal's structure, and relaxing or resizing it with learned potentials", "space_group": "P-1", "cell": {"a": 7.46, "b": 9.128, "c": 9.2, "alpha": 92.5, "beta": 108.09, "gamma": 95.73}, "sites": [["Ca", "1a", 0, 0, 0], ["Sb", "2i", 0.2055, 0.2964, 0.776], ["Sb", "2i", 0.2427, 0.933, 0.4336], ["Sb", "2i", 0.2487, 0.646, 0.1471], ["S", "2i", 0.0804, 0.3161, 0.0078], ["S", "2i", 0.0851, 0.0194, 0.7165], ["S", "2i", 0.1036, 0.6483, 0.3891], ["S", "2i", 0.3493, 0.9208, 0.1986], ["I", "2i", 0.3404, 0.2776, 0.4561], ["I", "2i", 0.3499, 0.6672, 0.8555]]}}, "notes_on_the_results": {"notes": ["Through its 6 S, Ca shares edges with 6 Sb, and corners with 4 Sb. Through its 3 S and 2 I, Sb1 shares edges with 1 Ca and 4 Sb, and a corner with 1 Sb (Sb–I–Sb 102°). Through its 4 S and 2 I, Sb2 shares edges with 1 Ca and 5 Sb, and corners with 1 Ca and 1 Sb (Sb–I–Sb 102°). Through its 4 S and 1 I, Sb3 shares edges with 1 Ca and 4 Sb, and a corner with 1 Ca.", "The strongest bonds, judged by their lengths, form layers, and the shortest contact between those is Sb–Sb at 3.61 Å.", "The formation energy is relative to fcc Ca, rhombohedral Sb, orthorhombic S₈ and solid I₂.", "The relaxed crystal is itself among the listed phases, one built by analogy with a form of CdSb₆S₈I₄.", "No moments survive from a start with parallel spins.", "The band gap is indirect, from a point near k = (−0.11, 0.43, 0.35) to the zone-boundary point k = (0, 0.5, −0.5). At their nearest, the two edges' k-points lie 0.18 Å⁻¹ apart. The least direct gap lies at the zone-boundary point k = (0, 0.5, −0.5). Here k is in the reciprocal axes of the conventional cell."]}, "run_times": {"relaxation_and_ground_state": ["The learned potential PET-MAD, first guess at the structure, which DFT may not use (19 atoms): 8 s on 4 vCPUs (AMD EPYC).", "Our DFT code, r²SCAN+rVV10 single point (19 atoms, 18 k-points, spin-polarised): 13 s on 16 vCPUs (Intel Xeon).", "Our DFT code, r²SCAN+rVV10 single point (19 atoms, 12 k-points): 16 s on 4 vCPUs (Intel Xeon).", "Our DFT code, r²SCAN+rVV10 relaxation, 2 runs (19 atoms): 20 s (18 k-points, 11 steps) and 31 s (72 k-points, 2 steps) on 16 vCPUs (Intel Xeon).", "Our DFT code, r²SCAN+rVV10 single point with band energies, 3 runs (19 atoms, 24 k-points): from 14 s (bands at 15 k-points) to 31 s (bands at 53 k-points) on 16 vCPUs (Intel Xeon), summing to 63 s.", "Our DFT code, r²SCAN+rVV10+SOC single point with band energies, 2 runs (19 atoms, 12 k-points): 23 s (bands at 13 k-points) and 45 s (with a search for the band edges over many further k-points) on 16 vCPUs (Intel Xeon).", "Together these used 54 vCPU-minutes."]}}